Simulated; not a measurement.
{"formula": "RaFe2F7", "space_group": "P-1", "property": "electric field gradients and quadrupole couplings", "method": {"name": "r²SCAN+U (U = 2.5 eV on Fe)", "program": "dft", "known_error": "In our tests on 74 crystals, none a known magnet or with a U, 83 quadrupole couplings lay typically 10% from the measured ones, but small ones can be far off, and in four salts with nearly degenerate d orbitals Fe's Mössbauer splittings were mostly 1.6 to 3 times too large."}, "notes": ["The gradients are for atoms at rest. Vzz is the tensor's principal value of largest size. A site's number counts its element's sites in the structure's order.", "We haven't compared a gradient at Ra with measurement, so the known error doesn't cover it.", "The gradients are those of the magnetic state, whose order, uneven filling of the orbitals or slight distortion can give a site a gradient or an asymmetry that the structure's symmetry forbids. Where it makes a site's atoms differ, the largest is given.", "The values leave out spin–orbit coupling.", "The remaining notes are on the crystal's structure and ground state.", "Nearly all the compounds of Ra from which the hull is built are copies of like elements' compounds, so a missing competing phase is likelier than usual.", "In our tests on five chlorides and bromides, the gap in r²SCAN with a U was up to 1.5 eV too narrow. We have tested no fluoride, whose gap may be several eV too narrow.", "r²SCAN+U can choose the wrong magnetic order, or give one to a crystal that really has none.", "With a U, an order of the d orbitals can distort a crystal far more than it really does."], "caution": "Some of these results are doubtful; see the notes after them.", "structure": {"cell": {"a": 5.73, "b": 7.446, "c": 7.501, "alpha": 85.24, "beta": 69.91, "gamma": 68.74}, "sites": [["Ra", "2i", 0.2434, 0.1946, 0.3254], ["Fe", "2i", 0.1196, 0.7935, 0.0793], ["Fe", "2i", 0.3921, 0.4168, 0.6998], ["F", "2i", 0.0032, 0.586, 0.1691], ["F", "2i", 0.0188, 0.9134, 0.3185], ["F", "2i", 0.2131, 0.0327, 0.9657], ["F", "2i", 0.2428, 0.6925, 0.8147], ["F", "2i", 0.2623, 0.5328, 0.4662], ["F", "2i", 0.4843, 0.6867, 0.0646], ["F", "2i", 0.4854, 0.1643, 0.5906]], "relaxed_in": "r²SCAN+U (U = 2.5 eV on Fe)", "starting_structure": "a guess, made by putting other elements into another crystal's structure, with its cell estimated from like compounds, by learned potentials and a fit to DFT's volumes"}, "values": {"sites": {"Ra": {"Vzz_1e21_V_per_m2": -11.5, "asymmetry": 0.67}, "Fe1": {"Vzz_1e21_V_per_m2": -2.63, "asymmetry": 0.63}, "Fe2": {"Vzz_1e21_V_per_m2": 16.4, "asymmetry": 0.06}, "F1": {"Vzz_1e21_V_per_m2": 7.99, "asymmetry": 0.56, "Vzz_axis": "at 13° to its shortest bond (to Fe)"}, "F2": {"Vzz_1e21_V_per_m2": 6.79, "asymmetry": 0.34, "Vzz_axis": "towards a neighbouring Fe"}, "F3": {"Vzz_1e21_V_per_m2": -5.17, "asymmetry": 0.83, "Vzz_axis": "at 89° to its shortest bond (to Fe)"}, "F4": {"Vzz_1e21_V_per_m2": 7.42, "asymmetry": 0.08, "Vzz_axis": "at 20° to its shortest bond (to Fe)"}, "F5": {"Vzz_1e21_V_per_m2": -2.6, "asymmetry": 0.98}, "F6": {"Vzz_1e21_V_per_m2": 7.12, "asymmetry": 0.63, "Vzz_axis": "at 20° to its shortest bond (to Fe)"}, "F7": {"Vzz_1e21_V_per_m2": 4.76, "asymmetry": 0.48, "Vzz_axis": "towards a neighbouring Fe"}}}, "ground_state": {"method": "r²SCAN+U", "program": "dft", "energy_above_hull_meV_per_atom": 4, "magnetic_order": "ferrimagnetic"}, "notes_on_the_results": {"notes": ["By Löwdin's projections, F1's p orbital along the axis of Vzz holds 1.83 electrons, and the two across it 1.93 each on average; F4's p orbital along the axis of Vzz holds 1.85 electrons, and the two across it 1.93 each on average; F6's p orbital along the axis of Vzz holds 1.84 electrons, and the two across it 1.92 each on average. These counts move charge from anions to cations, so they compare only between sites with like neighbours, and to about 0.03 electron. In our tests an imbalance of under 0.2 electron followed the gradient poorly.", "Where the asymmetry is near 1, Vzz's sign and axis say little.", "The remaining notes are on the crystal's structure and ground state.", "The crystal's relaxation began in space group C2/c with 20 atoms in the primitive cell, and didn't keep that symmetry.", "The electrons with a U may settle in several states, and this is the lowest that a search found in this cell."]}, "run_times": {"this_property": ["r²SCAN+U single point with electric field gradients (40 atoms, 72 k-points, spin-polarised): 4.3 min on 16 vCPUs (Intel Xeon).", "r²SCAN+U single point (40 atoms, 72 k-points, spin-polarised): 5.0 min on 16 vCPUs (Intel Xeon).", "Together these used 2.5 vCPU-hours."]}}